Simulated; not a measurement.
{"series": "Core levels after adsorption of N2H4 on monoclinic ZrO₂(-111)", "what_changes": "how the surface is ended", "about": "These values are gathered from the members' own records, and the series may have further members that aren't given here. A pair of members is compared in the methods that have both. The methods disagree on it if two put it in opposite orders, each by more than any stated margin, and it's otherwise too close to tell if one is within that margin. Signs are counted likewise. A percentage is null where the mean size is within the margin. Agreement between methods doesn't show that they're right.", "quantities": [{"quantity": "N 1s binding energy from the clean face's vacuum level, in eV", "methods_and_checks": ["Plane-wave PAW DFT in VASP 6.6.1, as the difference of total energies with and without a core hole, corrected on a surface for the hole's periodic images. Each functional takes the same structure, which r²SCAN+rVV10 in our DFT code relaxed, mostly from a learned potential's proposal. Each element's binding energies are tied to one measured line, so the functionals' agreement on their size shows little, and it's their changes between members that test them. The runs have a frozen core, and on our test molecules r²SCAN's 2p shifts of Al, Si, P and S were on average 6 to 7% larger than all-electron PySCF's, by up to 0.6 eV, and some metals' were off by as large a share or more. A small shift whose initial- and final-state parts nearly cancel can be off by a larger one. A member with unlike atoms of an element gives the sort that its note names. Unless the quantity names an element, that atom can be of another element from one member to the next, as the one that binds comes first. Outside metals each face has its own zero, its vacuum level, so a change of binding energy between faces includes that of their potentials, and spectra wouldn't show it as it stands. Members can differ in their site and coverage, and their own records have the known errors."], "members": [{"member": "bare monoclinic ZrO₂(-111)", "note": "1s of N in N2H4, bonded to 2 H and N, and to Zr of the surface; the mean of 1 at 406.27 and 1 at 406.84 in r²SCAN; its sort is unchecked against measurements", "r²SCAN": 406.55, "HSE06": 406.64, "PBEsol": 406.52}, {"member": "hydroxylated monoclinic ZrO₂(-111), with 4.5 bridging OH per nm²", "note": "1s of N in N2H4, bonded to 2 H and N, and to Zr of the surface; its sort is unchecked against measurements", "r²SCAN": 405.5, "HSE06": 405.56, "PBEsol": 405.48}], "agreement": {"margin": 0.1, "all methods": {"on_each_member's_sign": {"agree": 2, "disagree": 0}, "on_each_pair's_order": {"agree": 1, "disagree": 0}}, "HSE06 against r²SCAN": {"on_each_member's_sign": {"agree": 2, "disagree": 0}, "on_each_pair's_order": {"agree": 1, "disagree": 0}, "mean_difference": 0.075, "mean_absolute_difference_as_percent_of_the_mean_size": 0.0, "mean_absolute_difference_in_changes_between_members_as_percent_of_their_mean_size": 2.9}, "PBEsol against r²SCAN": {"on_each_member's_sign": {"agree": 2, "disagree": 0}, "on_each_pair's_order": {"agree": 1, "disagree": 0}, "mean_difference": -0.025, "mean_absolute_difference_as_percent_of_the_mean_size": 0.0, "mean_absolute_difference_in_changes_between_members_as_percent_of_their_mean_size": 1.0}}}, {"quantity": "shift from free N2H4's N bonded to 2 H and N, in eV", "methods_and_checks": ["Plane-wave PAW DFT in VASP 6.6.1, as the difference of total energies with and without a core hole, corrected on a surface for the hole's periodic images. Each functional takes the same structure, which r²SCAN+rVV10 in our DFT code relaxed, mostly from a learned potential's proposal. Each element's binding energies are tied to one measured line, so the functionals' agreement on their size shows little, and it's their changes between members that test them. The runs have a frozen core, and on our test molecules r²SCAN's 2p shifts of Al, Si, P and S were on average 6 to 7% larger than all-electron PySCF's, by up to 0.6 eV, and some metals' were off by as large a share or more. A small shift whose initial- and final-state parts nearly cancel can be off by a larger one. A member with unlike atoms of an element gives the sort that its note names. Unless the quantity names an element, that atom can be of another element from one member to the next, as the one that binds comes first. Outside metals each face has its own zero, its vacuum level, so a change of binding energy between faces includes that of their potentials, and spectra wouldn't show it as it stands. Members can differ in their site and coverage, and their own records have the known errors."], "members": [{"member": "bare monoclinic ZrO₂(-111)", "note": "1s of N in N2H4, bonded to 2 H and N, and to Zr of the surface; the mean of 1 at 0.31 and 1 at 0.88 in r²SCAN; counted from free N2H4's N bonded to 2 H and N; its sort is unchecked against measurements", "r²SCAN": 0.59, "HSE06": 0.65, "PBEsol": 0.52}, {"member": "hydroxylated monoclinic ZrO₂(-111), with 4.5 bridging OH per nm²", "note": "1s of N in N2H4, bonded to 2 H and N, and to Zr of the surface; counted from free N2H4's N bonded to 2 H and N; its sort is unchecked against measurements", "r²SCAN": -0.46, "HSE06": -0.43, "PBEsol": -0.52}], "agreement": {"margin": 0.1, "all methods": {"on_each_member's_sign": {"agree": 2, "disagree": 0}, "on_each_pair's_order": {"agree": 1, "disagree": 0}}, "HSE06 against r²SCAN": {"on_each_member's_sign": {"agree": 2, "disagree": 0}, "on_each_pair's_order": {"agree": 1, "disagree": 0}, "mean_difference": 0.045, "mean_absolute_difference_as_percent_of_the_mean_size": 8.6, "mean_absolute_difference_in_changes_between_members_as_percent_of_their_mean_size": 2.9}, "PBEsol against r²SCAN": {"on_each_member's_sign": {"agree": 2, "disagree": 0}, "on_each_pair's_order": {"agree": 1, "disagree": 0}, "mean_difference": -0.065, "mean_absolute_difference_as_percent_of_the_mean_size": 12.4, "mean_absolute_difference_in_changes_between_members_as_percent_of_their_mean_size": 1.0}}}, {"quantity": "shift from the substrate's own line, of a surface atom that the species has changed, in eV", "methods_and_checks": ["Plane-wave PAW DFT in VASP 6.6.1, as the difference of total energies with and without a core hole, corrected on a surface for the hole's periodic images. Each functional takes the same structure, which r²SCAN+rVV10 in our DFT code relaxed, mostly from a learned potential's proposal. Each element's binding energies are tied to one measured line, so the functionals' agreement on their size shows little, and it's their changes between members that test them. The runs have a frozen core, and on our test molecules r²SCAN's 2p shifts of Al, Si, P and S were on average 6 to 7% larger than all-electron PySCF's, by up to 0.6 eV, and some metals' were off by as large a share or more. A small shift whose initial- and final-state parts nearly cancel can be off by a larger one. A member with unlike atoms of an element gives the sort that its note names. Unless the quantity names an element, that atom can be of another element from one member to the next, as the one that binds comes first. Outside metals each face has its own zero, its vacuum level, so a change of binding energy between faces includes that of their potentials, and spectra wouldn't show it as it stands. Members can differ in their site and coverage, and their own records have the known errors."], "members": [{"member": "bare monoclinic ZrO₂(-111)", "note": "3d5/2 of surface Zr bonded to 6 O, and to N of the species; its sort is unchecked against measurements", "r²SCAN": 0.02, "HSE06": 0.04, "PBEsol": 0.01}, {"member": "hydroxylated monoclinic ZrO₂(-111), with 4.5 bridging OH per nm²", "note": "3d5/2 of surface Zr bonded to 6 O, and to N of the species; its sort is unchecked against measurements", "r²SCAN": -0.27, "HSE06": -0.28, "PBEsol": -0.25}], "agreement": {"margin": 0.1, "all methods": {"on_each_member's_sign": {"agree": 1, "disagree": 0, "too_close_to_tell": 1}, "on_each_pair's_order": {"agree": 1, "disagree": 0}}, "HSE06 against r²SCAN": {"on_each_member's_sign": {"agree": 1, "disagree": 0, "too_close_to_tell": 1}, "on_each_pair's_order": {"agree": 1, "disagree": 0}, "mean_difference": 0.005, "mean_absolute_difference_as_percent_of_the_mean_size": 10.3, "mean_absolute_difference_in_changes_between_members_as_percent_of_their_mean_size": 10.3}, "PBEsol against r²SCAN": {"on_each_member's_sign": {"agree": 1, "disagree": 0, "too_close_to_tell": 1}, "on_each_pair's_order": {"agree": 1, "disagree": 0}, "mean_difference": 0.005, "mean_absolute_difference_as_percent_of_the_mean_size": 10.3, "mean_absolute_difference_in_changes_between_members_as_percent_of_their_mean_size": 10.3}}}]}